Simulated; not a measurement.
{"material": "amorphous SnO₂", "defect": "C in place of O", "method": "These results are calculated by density functional theory, in the hybrid HSE06 unless a key names another functional. The film is modelled by 6 periodic cells, with no surface, which were chosen from 8 for a low energy and a wide gap. First the learned potential PET-MAD-S 1.6 quenched them from the melt at about 60 K/ps, with springs to keep hot anions from pairing. r²SCAN then aged each by keeping whichever of over 100 local disturbances lowered it, and r²SCAN+rVV10 relaxed it to zero stress. Plain r²SCAN then relaxed its atoms once more. Each site is a random O atom of a cell. The film only relaxes about the defect, and isn't melted or annealed with it, so an impurity that was there during growth may be bonded otherwise. Our plane-wave PAW DFT code relaxed each charge at fixed volume and spin, first in r²SCAN (500 eV) from distorted starts and from the neighbouring charges' structures, and then in HSE06 (450 eV) from the best of those, at the k-point (¼, ¼, ¼), with Γ too for the band edges. Spin–orbit coupling and zero-point motion are left out. Charged cells have Kumagai and Oba's correction, and vertical levels that of Gake et al., both in our own code, with the film's dielectric constants from perturbation theory in r²SCAN, at Γ in one to three of its cells.", "known_error": "In our tests, mostly on vacancies, H and main-group guests in oxides and nitrides, a site's thermodynamic level in HSE06 moved by 0.05 eV in VASP at the same structures (root mean square), by 0.2 in a cell four times as large, and by 0.2 with 60% more starts, which moved a mean of six sites by 0.1. Most hardly moved, and a few by 1 eV or more. Those starts moved HSE06's vertical levels by 0.4 eV, and formation energies in both HSE06 and r²SCAN by 0.2, apart from two sites in Si₃N₄. Where we compared them, HSE06's gaps of such cells lay from about 1.5 eV under measured ones (SiO₂ and AlN) to about 1 over (Nb₂O₅), so whether a level near an edge is in a real film's gap isn't settled.", "check_against_measurements": "In HSE06, eleven vertical levels in amorphous oxides were 0.9 eV from measured absorption, photoemission and detrapping energies (root mean square), which misses our bar of 0.6, though an absorption also has the attraction that these leave out. The error in a change was 1.2 eV, against 2.1 for predicting none. HSE06's thermodynamic levels in two silicate glasses failed against redox potentials in melts: under 80% of pairs were in order, and changes were worse than predicting none. A melt compensates each charge and these cells don't, and the errors follow the defect's charge, by about 1 eV for each unit.", "definitions": "A level is the Fermi level at which two relaxed charges are equal in energy, whatever barrier lies between them. A vertical level keeps the atoms of its first charge, and has no attraction between electron and hole. Each method's edges are its own highest filled and lowest empty levels of the same cell with nothing added. They can be tail states, and they and the film's own traps can lie on the miscoordinated atoms that a fast quench leaves. U is the level at which a charge gains an electron less that at which it loses one. It is given only at sites where every carrier is on or beside the defect, so its mean needn't be the difference of the mean levels. A carrier counts as spread if under about half of it lies in a sphere of 15 atoms' volume. So small a cell can't hold a shallow, hydrogen-like state. A state with no unpaired electron is spin-restricted. Each method has its own state of each charge, which is the lowest that it found, except that one with a spread carrier has to be 0.7 eV lower to count, and one with a carrier trapped elsewhere 0.5 eV. Charges that weren't tried can be lower, as the film itself can trap further carriers. A bond is any contact within 0.45 Å of the covalent radii's sum that no third atom bridges at over 80°. Formation energies have the Fermi level at the method's own valence edge, and exchange atoms with graphite and O₂ molecules. They leave out what the glass itself gained, where undoing the defect shows a gain. An atom's spin or share is that in its Voronoi cell.", "charges_tried": ["+2", "+1", "0", "−1", "−2"], "site": "3 of 6", "place_angstrom": [4.14, 7.02, 7.84], "bonds_of_the_O_that_was_there_in_r2scan": "Sn at 2.02, Sn at 2.08, Sn at 2.12 Å", "the_host_cells_atoms_by_number_of_bonds_in_r2scan": {"O": {"2": 6, "3": 63, "4": 1}, "Sn": {"5": 7, "6": 26, "7": 2}}, "structure_before_relaxing_made_from_the_r2scan_host": {"lattice_angstrom": [[11.055, -0.029, 0.294], [-0.033, 10.935, 0.009], [0.3, 0.011, 10.992]], "positions_angstrom": {"O1": [2.7, 7.37, 2.91], "O2": [2.78, 3.49, 9.49], "O3": [1.18, 5.95, 7.77], "O4": [7.9, 0.56, 2.01], "O5": [6.84, 5.52, 5.98], "O6": [4.8, 1.74, 8.73], "O7": [2.61, 1.46, 0.22], "O8": [8.23, 10.65, 9.56], "O9": [5.56, 3.01, 2.91], "O10": [2.59, 2.99, 2.46], "O11": [0.61, 1.98, 4.52], "O12": [7.83, 2.96, 0.97], "O13": [1.97, 9.09, 0.44], "O14": [7.21, 7.08, 8.13], "O15": [4.06, 9.74, 4.47], "O16": [9.7, 3.33, 2.94], "O17": [9.35, 5.8, 1.51], "O18": [0.13, 1.37, 2.03], "O19": [7.12, 10.46, 4.66], "O20": [9.08, 8.6, 1.82], "O21": [4.28, 8.81, 1.6], "O22": [10.06, 2.0, 10.49], "O23": [0.79, 4.03, 0.92], "O24": [5.97, 6.22, 0.98], "O25": [1.01, 0.75, 8.56], "O26": [7.3, 2.16, 9.53], "O27": [8.16, 2.06, 5.32], "O28": [6.03, 9.34, 8.86], "O29": [4.52, 7.63, 10.32], "O30": [3.42, 7.42, 5.32], "O31": [0.66, 7.01, 1.48], "O32": [7.35, 5.45, 2.99], "O33": [8.42, 9.14, 6.77], "O34": [9.36, 4.67, 5.61], "O35": [11.0, 7.51, 10.44], "O36": [6.04, 3.33, 7.26], "O37": [6.68, 8.38, 2.82], "O38": [2.47, 0.24, 2.85], "O39": [9.8, 6.7, 7.44], "O40": [1.32, 10.71, 5.54], "O41": [7.27, 4.78, 9.84], "O42": [4.96, 6.11, 3.9], "O43": [10.12, 9.22, 8.73], "O44": [9.99, 0.81, 7.36], "O45": [6.08, 8.06, 5.68], "O46": [10.35, 4.78, 9.79], "O47": [9.61, 10.64, 4.34], "O48": [6.77, 0.32, 7.13], "O49": [5.82, 0.34, 11.05], "O50": [1.97, 8.74, 7.93], "O51": [0.37, 9.19, 2.78], "O52": [0.8, 8.02, 5.4], "O53": [0.29, 5.29, 3.59], "O54": [10.34, 10.58, 0.36], "O55": [3.63, 10.47, 9.78], "O56": [4.91, 3.15, 0.35], "O57": [4.92, 1.18, 5.28], "O58": [8.94, 3.64, 7.96], "O59": [3.32, 3.18, 4.81], "O60": [4.87, 0.6, 2.34], "O61": [3.58, 5.29, 1.36], "O62": [2.79, 1.67, 7.18], "O63": [4.0, 9.92, 7.06], "O64": [9.13, 7.14, 4.39], "O65": [0.76, 3.43, 7.0], "O66": [2.23, 6.09, 10.35], "O67": [4.82, 5.15, 9.44], "O68": [7.8, 7.72, 10.59], "O69": [3.83, 4.72, 6.84], "Sn70": [6.36, 0.38, 9.14], "Sn71": [0.6, 0.09, 3.59], "Sn72": [5.4, 4.9, 2.38], "Sn73": [7.77, 3.66, 6.32], "Sn74": [5.52, 10.23, 5.81], "Sn75": [8.55, 0.24, 6.04], "Sn76": [9.24, 5.21, 3.61], "Sn77": [0.81, 7.29, 3.57], "Sn78": [3.79, 1.7, 3.6], "Sn79": [10.53, 4.81, 7.51], "Sn80": [4.91, 6.32, 6.04], "Sn81": [0.67, 3.3, 2.94], "Sn82": [11.03, 5.66, 0.33], "Sn83": [9.44, 1.77, 1.52], "Sn84": [8.13, 9.8, 3.11], "Sn85": [8.03, 7.24, 6.11], "Sn86": [2.89, 7.26, 0.87], "Sn87": [6.24, 6.55, 9.92], "Sn88": [2.47, 9.07, 5.92], "Sn89": [3.48, 10.6, 0.98], "Sn90": [10.24, 0.2, 9.46], "Sn91": [7.72, 7.06, 1.58], "Sn92": [4.29, 2.73, 6.44], "Sn93": [2.8, 3.56, 0.54], "Sn94": [4.01, 8.82, 8.76], "Sn95": [5.76, 3.44, 9.37], "Sn96": [8.09, 8.77, 8.82], "Sn97": [11.02, 8.85, 1.03], "Sn98": [0.84, 1.53, 6.55], "Sn99": [8.79, 3.51, 10.0], "Sn100": [0.28, 7.73, 8.12], "Sn101": [2.98, 5.4, 8.56], "Sn102": [2.83, 1.33, 9.2], "Sn103": [4.58, 8.09, 3.49], "Sn104": [6.19, 1.75, 1.34], "C105": [4.14, 7.02, 7.84]}}, "gap_in_hse06_ev": 2.38, "gap_in_r2scan_ev": 1.26, "levels": [{"charges": "+2/+1", "above_valence_edge_in_hse06_ev": 3.29, "below_conduction_edge_in_hse06_ev": -0.91, "above_valence_edge_in_r2scan_ev": 2.44, "notes_on_hse06": ["Here it lies above the conduction edge, so charge +1 is at best metastable."]}, {"charges": "+1/0", "above_valence_edge_in_hse06_ev": 2.39, "below_conduction_edge_in_hse06_ev": -0.01, "above_valence_edge_in_r2scan_ev": 1.63, "notes_on_hse06": ["Here it lies above the conduction edge, so charge 0 is at best metastable."]}, {"charges": "0/−1", "above_valence_edge_in_hse06_ev": null, "below_conduction_edge_in_hse06_ev": null, "notes_on_hse06": ["Here there is no value, as a carrier is spread over the cell at charge −1."]}, {"charges": "−1/−2", "above_valence_edge_in_hse06_ev": null, "below_conduction_edge_in_hse06_ev": null, "notes_on_hse06": ["Here there is no value, as a carrier is spread over the cell at charge −1 and −2."]}, {"charges": "+2/0", "above_valence_edge_in_hse06_ev": 2.84, "below_conduction_edge_in_hse06_ev": -0.46, "above_valence_edge_in_r2scan_ev": 2.03, "notes_on_hse06": ["Here it lies above the conduction edge, so charge 0 is at best metastable."]}], "vertical_levels": [{"from_charge": "+1", "to_charge": "+2", "above_valence_edge_in_hse06_ev": 0.84, "below_conduction_edge_in_hse06_ev": 1.54}, {"from_charge": "0", "to_charge": "+1", "above_valence_edge_in_hse06_ev": 1.38, "below_conduction_edge_in_hse06_ev": 1.0}], "u_by_charge_in_hse06_ev": {"+1": -0.9}, "states_in_hse06": [{"charge": "+2", "unpaired_electrons": 0, "carriers": "on or beside the defect", "lowest_of_the_charges_tried_at_fermi_levels": "throughout the gap", "formation_energy_in_r2scan_ev": 1.56, "correction_included_in_hse06_ev": 0.5, "bonds_of_the_added_C": "O at 1.40, O at 1.46, Sn at 2.12, Sn at 2.18 Å", "new_bonds_between_anions": ["O30–C105 at 1.40 Å", "O50–C105 at 1.46 Å"], "unpaired_electrons_tried_in_either_method": [0, 2], "starts": {"HSE06": 2, "r²SCAN": 14}, "largest_force_ev_per_angstrom": 0.009, "relaxed_positions_of_atoms_that_moved_over_0.15_angstrom": {"O1": [2.84, 7.42, 2.87], "O3": [0.97, 5.78, 7.88], "O15": [4.08, 9.38, 4.56], "O21": [4.31, 8.94, 1.45], "O30": [3.47, 7.36, 6.48], "O34": [9.4, 4.51, 5.57], "O42": [4.87, 6.23, 3.92], "O45": [6.06, 7.95, 5.81], "O46": [10.27, 4.8, 9.93], "O50": [1.91, 8.32, 7.79], "O52": [1.09, 7.87, 5.27], "O57": [4.77, 1.07, 5.24], "O59": [3.65, 3.35, 4.71], "O67": [4.89, 5.3, 9.17], "Sn77": [0.92, 7.25, 3.46], "Sn79": [10.48, 4.74, 7.35], "Sn80": [5.06, 6.15, 5.92], "Sn94": [4.2, 8.91, 8.88], "Sn100": [0.1, 7.54, 8.23], "Sn103": [4.75, 8.17, 3.19], "C105": [3.08, 7.45, 7.82]}}, {"charge": "+1", "unpaired_electrons": 1, "carriers": "on or beside the defect", "formation_energy_in_r2scan_ev": 3.99, "correction_included_in_hse06_ev": 0.13, "bonds_of_the_added_C": "O at 1.32, Sn at 2.11, Sn at 2.17, Sn at 2.38 Å", "new_bonds_between_anions": ["O30–C105 at 1.32 Å"], "atoms_with_most_spin": [{"atom": "C105", "spin": 0.42}, {"atom": "O30", "spin": 0.26, "from_the_added_atom_angstrom": 1.3, "bonds": "C at 1.32, Sn at 2.06 Å"}], "other_minima": [{"uncorrected_energy_over_this_in_hse06_ev": -0.51, "unpaired_electrons": 1, "carriers": "some spread over the cell"}], "unpaired_electrons_tried_in_either_method": [1, 3], "starts": {"HSE06": 3, "r²SCAN": 12}, "largest_force_ev_per_angstrom": 0.027, "relaxed_positions_of_atoms_that_moved_over_0.15_angstrom": {"O5": [7.08, 5.44, 5.95], "O15": [4.01, 9.37, 4.61], "O30": [3.21, 7.35, 6.26], "O34": [9.49, 4.55, 5.61], "O42": [4.9, 6.13, 4.06], "O50": [1.79, 8.89, 7.96], "O52": [0.92, 8.01, 5.3], "O57": [4.82, 0.98, 5.24], "O59": [3.63, 3.22, 4.75], "O67": [4.86, 5.22, 9.26], "O69": [3.85, 4.52, 6.89], "Sn73": [7.89, 3.55, 6.32], "Sn80": [5.18, 6.03, 6.13], "Sn88": [2.36, 9.21, 6.0], "Sn92": [4.34, 2.56, 6.44], "Sn103": [4.74, 8.08, 3.34], "C105": [3.88, 7.13, 7.38]}}, {"charge": "0", "unpaired_electrons": 0, "carriers": "on or beside the defect", "formation_energy_in_r2scan_ev": 5.62, "bonds_of_the_added_C": "O at 1.44, Sn at 2.09, Sn at 2.11, Sn at 2.15 Å", "new_bonds_between_anions": ["O30–C105 at 1.44 Å"], "other_minima": [{"uncorrected_energy_over_this_in_hse06_ev": -0.22, "unpaired_electrons": 0, "carriers": "some spread over the cell"}], "unpaired_electrons_tried_in_either_method": [0, 2], "starts": {"HSE06": 2, "r²SCAN": 14}, "largest_force_ev_per_angstrom": 0.017, "relaxed_positions_of_atoms_that_moved_over_0.15_angstrom": {"O3": [1.06, 5.93, 7.87], "O5": [7.03, 5.47, 5.98], "O15": [4.02, 9.43, 4.58], "O30": [3.21, 7.33, 6.24], "O42": [4.92, 6.17, 4.07], "O50": [1.74, 8.93, 7.93], "O57": [4.86, 1.05, 5.23], "O69": [3.91, 4.54, 6.88], "Sn80": [5.13, 6.18, 6.19], "Sn103": [4.74, 8.1, 3.36], "C105": [3.81, 7.1, 7.53]}}, {"charge": "−1", "unpaired_electrons": 1, "carriers": "some spread over the cell", "bonds_of_the_added_C": "O at 1.44, Sn at 2.09, Sn at 2.11, Sn at 2.15 Å", "new_bonds_between_anions": ["O30–C105 at 1.44 Å"], "atoms_with_most_spin": [{"atom": "Sn103", "spin": 0.03, "from_the_added_atom_angstrom": 4.4, "bonds": "O at 1.95, O at 2.00, O at 2.07, O at 2.10, O at 2.10 Å"}], "unpaired_electrons_tried_in_either_method": [1], "starts": {"HSE06": 2, "r²SCAN": 16}, "largest_force_ev_per_angstrom": 0.04, "relaxed_positions_of_atoms_that_moved_over_0.15_angstrom": {"O5": [7.03, 5.48, 5.98], "O15": [4.0, 9.44, 4.58], "O30": [3.2, 7.33, 6.25], "O42": [4.9, 6.16, 4.08], "O50": [1.75, 8.94, 7.94], "O69": [3.91, 4.54, 6.89], "Sn80": [5.13, 6.18, 6.19], "Sn88": [2.38, 9.16, 6.01], "Sn103": [4.73, 8.1, 3.37], "C105": [3.81, 7.1, 7.53]}}, {"charge": "−2", "unpaired_electrons": 0, "carriers": "some spread over the cell", "bonds_of_the_added_C": "O at 1.44, Sn at 2.10, Sn at 2.11, Sn at 2.15 Å", "new_bonds_between_anions": ["O30–C105 at 1.44 Å"], "unpaired_electrons_tried_in_either_method": [0], "starts": {"HSE06": 1, "r²SCAN": 8}, "largest_force_ev_per_angstrom": 0.042, "relaxed_positions_of_atoms_that_moved_over_0.15_angstrom": {"O5": [7.04, 5.48, 5.97], "O15": [3.99, 9.45, 4.59], "O30": [3.2, 7.33, 6.25], "O34": [9.48, 4.58, 5.62], "O42": [4.89, 6.14, 4.1], "O50": [1.76, 8.95, 7.96], "O69": [3.89, 4.53, 6.9], "Sn72": [5.39, 4.96, 2.52], "Sn80": [5.14, 6.17, 6.2], "Sn88": [2.38, 9.16, 6.01], "Sn103": [4.71, 8.09, 3.38], "C105": [3.81, 7.1, 7.53]}}]}